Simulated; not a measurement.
{"formula": "Pt7InSn2Bi2", "space_group": "I4/mmm", "property": "relaxed structure and formation energy", "method": {"name": "r²SCAN", "program": "dft", "known_error": "On alloys and other crystals with few anions or none in our tests, it missed measured formation enthalpies by 0.05 eV per atom and volumes by 1.5% on average. Its competing phases and elements may have used any of our builds. Put on one zero, their energies agreed within 0.13 meV per atom in nine of ten, but about one magnetic run in fifty ended in another state."}, "notes": ["A learned potential took the relaxation's first steps, and DFT finished it. No distortion of lower symmetry was looked for, except any that an order of spins or orbitals brings, so the crystal may be unstable against one.", "The values with spin–orbit coupling rest on a further run, with no atom moved. All the others leave it out. In our tests on four compounds of Pb, formation energies lay 0.12 eV per atom below measured enthalpies on average without the coupling, and 0.03 below with it.", "The hull is built from a list of measured and predicted phases of these elements, in the same method. Most of those were relaxed by a learned potential and then loosely by DFT, which in a few left the potential's cell as it was.", "In our tests the cohesive energies of 22 transition metals missed by 0.4 eV per atom on average, and a compound carries its elements' errors in proportion.", "Without spin–orbit coupling, which lowers free atoms of Tl, Pb, Bi and Po, the cohesive energy is too high.", "The states at the Fermi level are averaged over about 0.1 eV.", "A label such as Pt1 counts that element's sites, in the structure's order.", "Our list of phases has no other structure of this formula, so none was compared.", "r²SCAN puts grey tin, the reference for Sn, about 0.1 eV per atom too far below white tin, the metal (against the real difference in Mehl et al., arXiv:2010.07168). So a metal's formation energy can be about 0.1 eV too high for each Sn atom, as our fit to measured intermetallics also finds, with a wide scatter. That changes its energy above the hull only where elemental Sn is a competing phase."], "values": {"formation_energy_eV_per_atom": -0.351, "energy_above_hull_meV_per_atom": 91, "cohesive_energy_eV_per_atom": 4.79, "band_gap_eV": 0.0, "states_at_fermi_level_per_eV_per_atom": 0.49, "unenhanced_sommerfeld_coefficient_mJ_per_K2_per_mol_of_atoms": 1.15, "density_g_per_cm3": 13.92, "volume_Å3_per_atom": 21.23, "magnetic_order": "none", "formation_energy_with_spin_orbit_eV_per_atom": -0.291, "band_gap_with_spin_orbit_eV": 0.0, "states_at_fermi_level_with_spin_orbit_per_eV_per_atom": 0.51, "dimensions_of_bonding": 3, "is_polar": false, "nearest_neighbours_Å": {"Pt–Sn": 2.62, "Pt–In": 2.8, "Pt–Bi": 2.81}, "neighbours": {"Pt1": "4 In at 2.80 Å and 8 Pt at 2.88 Å [cuboctahedron]", "Pt2": "1 Sn at 2.62 Å and 5 Bi (1 at 2.81 and 4 at 2.83 Å)", "Pt3": "2 Sn at 2.67 Å, 6 Pt (4 at 2.80 and 2 at 2.88 Å) and 2 In at 2.88 Å", "In": "12 Pt (4 at 2.80 and 8 at 2.88 Å) [cuboctahedron]", "Sn": "5 Pt (1 at 2.62 and 4 at 2.67 Å)", "Bi": "5 Pt (1 at 2.81 and 4 at 2.83 Å) [square pyramid]"}, "shortest_distances_of_other_pairs_Å": {"Bi–Bi": 3.69, "In–In": 3.96, "Sn–Sn": 3.96}, "lowest_mixture_of_other_formulas": [{"formula": "PtBi", "space_group": "P6_3/mmc", "share_of_atoms": 0.333, "formation_energy_eV_per_atom": -0.277, "structure_is_from": "the Materials Project"}, {"formula": "Pt6InSn", "space_group": "P4/mmm", "share_of_atoms": 0.286, "formation_energy_eV_per_atom": -0.426, "structure_is_from": "Alexandria"}, {"formula": "PtSn", "space_group": "P6_3/mmc", "share_of_atoms": 0.262, "formation_energy_eV_per_atom": -0.607, "structure_is_from": "the Materials Project"}, {"formula": "Pt3In2", "space_group": "P6_3/mmc", "share_of_atoms": 0.119, "formation_energy_eV_per_atom": -0.583, "structure_is_from": "the Materials Project"}], "energy_above_that_mixture_meV_per_atom": 91}, "structure": {"cell": {"a": 3.963, "c": 32.428}, "sites": [["Pt", "2a", 0, 0, 0], ["Pt", "4e", 0, 0, 0.2002], ["Pt", "8g", 0, 0.5, 0.0642], ["In", "2b", 0, 0, 0.5], ["Sn", "4e", 0, 0, 0.1194], ["Bi", "4e", 0, 0, 0.287]], "relaxed_in": "r²SCAN", "before_relaxation": {"source": "a calculated one from the Alexandria database", "space_group": "I4/mmm", "cell": {"a": 4.002, "c": 32.639}, "sites": [["Pt", "2a", 0, 0, 0], ["Pt", "4e", 0, 0, 0.2002], ["Pt", "8g", 0, 0.5, 0.0641], ["In", "2b", 0, 0, 0.5], ["Sn", "4e", 0, 0, 0.1194], ["Bi", "4e", 0, 0, 0.2871]]}}, "notes_on_the_results": {"notes": ["The formation energy is relative to fcc Pt, tetragonal In, grey Sn and rhombohedral Bi.", "No lower state came from starting with parallel spins."]}, "run_times": {"relaxation_and_ground_state": ["The learned potential PET-MAD, first guess at the structure, which DFT may not use (12 atoms): 14 s on 4 vCPUs (Intel Xeon).", "r²SCAN single point, 5 runs (12 atoms): from 18 s (243 k-points, light settings) to 47 s (243 k-points, spin-polarised, light settings) on 4 vCPUs (Intel Xeon), summing to 2.8 min.", "r²SCAN relaxation, 2 runs (12 atoms, 5 steps): 16 s (200 k-points) and 18 s (324 k-points) on 16 vCPUs (Intel Xeon).", "r²SCAN single point with band energies (12 atoms, 200 k-points, bands at 103 k-points): 25 s on 16 vCPUs (Intel Xeon).", "r²SCAN single point with density of states (12 atoms, 81 k-points, 648-point k-mesh for the density of states): 50 s on 4 vCPUs (Intel Xeon).", "r²SCAN+SOC single point with density of states (12 atoms, 81 k-points, 648-point k-mesh for the density of states): 37 s on 16 vCPUs (Intel Xeon).", "Together these used 41 vCPU-minutes."]}}